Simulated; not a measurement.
{"title": "A matched pair for the selective deposition of Mo: Mo(PhEt)₂, with hexyne as the inhibitor, on TiN(100) and on SiO₂", "precursor": "Mo(PhEt)₂ [bis(ethylbenzene)molybdenum]", "inhibitor": "hexyne [3-hexyne]", "co-reactant": "H₂ [hydrogen]", "series": ["Selective deposition: each precursor, after hexyne [3-hexyne], on two surfaces. The first is bare TiN(100), and the second is amorphous SiO₂ with 4.1 OH per nm²", "Selective deposition: Mo(PhEt)₂ [bis(ethylbenzene)molybdenum], after each inhibitor, on two surfaces. The first is bare TiN(100), and the second is amorphous SiO₂ with 4.1 OH per nm²"], "method": "Plane-wave PAW DFT, on periodic slabs. Learned potentials quenched any glass and proposed the poses and paths, and r²SCAN+rVV10 refined the lowest, so it gives the structures, bond lengths and charges. The other functionals' energies are single points on those structures, with hybrids only where the slab has a gap. A lower pose or path may exist, and only a few sorts of first reaction were searched. On a layer those were up to three sorts at what is left of the surface, and one attack on the inhibitor.", "known_errors": "Such calculations failed our test of whether they predict a measured selectivity. A kinetic rule, which we fixed beforehand, turned their energies into a call of growth on one surface, on the other, or with no selectivity. It was right for 22 of 50 published cases (44%), where always saying “no selectivity” is right for 25. Of the 25 selective cases it got 6 and had 3 backwards, and it called 9 of the other 25 selective. Where all the functionals agreed it was right for 19 of 38. On 24 further cases it got 11, as does that same guess. This tests the slabs, the energies and that rule together, and says nothing of any one energy's accuracy. The simpler comparisons of rates that are given here weren't tested themselves, and neither they nor the methods' agreement should be read as a forecast of whether or where a film grows. Each surface is one small, ideal patch, which is taken to stay as it is. A rate is that of the most reactive site that was found, however scarce, so a face with few such sites can seem as reactive as one with many. Steps, grain boundaries, dirt, later reactions, the precursor's decomposition in the gas and the growth of nuclei are left out, so a ratio of first steps' rates isn't a film's selectivity. This method's transition states missed our check against measurements: r²SCAN+rVV10 put 18 of 19, mostly of small molecules on silicon and metals, lower against the gas than experiments do, and was off by 0.38 eV on average (76% of their mean size, or 3.7 decades in a rate at 250 °C), and rev-vdW-DF2 by 0.30 eV (59%). A second check judged r²SCAN+rVV10's mean errors by pass marks that we fixed beforehand. Its measurements are mostly of small molecules, and its desorptions mostly of weakly bound ones, near 200 K. The 55 free-energy barriers to desorption from metals were 22% off, mostly too high, which passes, but is no better than guessing one value for all (rev-vdW-DF2 was 30% off, mostly too low, and misses). Without Au and Ag r²SCAN+rVV10's error is 32%, which would miss. The 31 on bare oxides and graphite were 18% off, which passes (rev-vdW-DF2 was 29% off, and misses). The 20 prefactors of desorption were 1.5 decades off, mostly too high, which only just passes, but is no better than guessing one value for all. The 16 free-energy barriers to a first reaction on metals were 26% off, mostly too low, which misses (rev-vdW-DF2 was 26% off, mostly too low, and misses). The 14 free-energy barriers to a layer's decomposition on metals were 51% off, mostly too high, which misses, and is no better than guessing one value for all (rev-vdW-DF2 was 50% off, and misses). The worst was four times too high, in a perfect layer that left its fragments no free site, and 3 more layers gave no value. The 10 chances that a precursor reacts at a collision were 4.2 decades off, too high in 8, which misses, and is no better than guessing one value for all (rev-vdW-DF2 was 4.0 decades off, too high in 8, and misses). About half of those references are our estimates from the dose that saturates a face, whereas the calculation is for its best site. The 12 chances that H₂ or CH₄ reacts at a collision with a metal were 1.6 decades off, too high in 12, which passes (rev-vdW-DF2 was 1.0 decades off, too high in 10, and passes). The 43 full layers' densities were 27% off, which misses. On metals the outcome was right for 42 of 43 molecules that react on heating, and 18 of 27 that leave whole, which misses. Another 5 of its slowest cases hadn't ended. No rate was checked for a precursor of Mo, Ru or Hf, on a native oxide, or for any precursor on a layer. The SiO₂ slab isn't in its lowest form. The values here count from the slab as it was prepared, unless they say otherwise.", "definitions": "Energies are electronic ones, in eV, with no zero-point term. A binding energy, a top and a reaction energy count from the surface and the molecule apart, and are negative where they lie lower. A reaction's top is its highest saddle, or what stands in for one, and its products may lie higher still. Its barrier is that top above the whole molecule's bound state, as it's given. No barrier was searched between that state and the gas or a path's start, so the desorption barrier is taken as the binding's size. A reaction's values are those of the site where its path was followed, and its product may lie lower at another. A table of the fastest reaction's rates takes each method's own fastest at each temperature. But on a layer each reaction's way in from the gas was followed too, and gives the top where it's the harder step. A layer's loss counts from the intact layer, with any co-reactant apart. It's that of one of the better-held molecules, so a weaker one may go sooner, and the last ones later. A method that has no value for it is given r²SCAN+rVV10's in the fates. Those and the uptakes are a freshly dosed layer's, before any co-reactant. A star marks what is bound to the surface, and ·H a molecule or ligand that has taken up a hydrogen.", "rates": {"about": "Rates are by transition-state theory, from each named method's energies on r²SCAN+rVV10's structures, with a value for each temperature. The spread is the range of the methods' logarithms. rev-vdW-DF2 and optB88-vdW are close kin, so their agreement shows little. Gases are ideal, with their translation, rigid rotation, symmetry number and spin. Calculated vibrations are r²SCAN+rVV10's harmonic ones, of the whole molecule and of the surface's light atoms that it engages. A small imaginary one counts as real, and any under 50 cm⁻¹ is raised to that. Estimated vibrations come from a rule of ours, which turns a gas's rigid motions into soft vibrations and is fitted to calculated ones, so their prefactors are only typical ones. On 919 calculated states, most of them outside that fit, it misses the free energy's thermal part by 12% on average (about 13-fold in a rate at 280 °C), and by far more with bulky ligands, so it's shifted to match a like calculated state where there is one. For a bulky precursor that is bonded or reacting on an insulator's layer, that shift instead comes from fits of ours to how tightly its structure is held, made on about 4,000 calculated states. With each face left out in turn, they miss those states' thermal part by 5% on average (about threefold in a rate at 250 °C). They're less sure in the most crowded states, and at a top that is no saddle. On a conductor's layer the same fits are used, and are less sure, since they were made on insulators. They're corrected there by half of their mean miss on the clean face, for that precursor or else for others. Every site is taken to cover 0.2 nm², to match the calculated one, to ignore its neighbours and to trap each molecule that strikes it while it's empty. Desorption follows from that by detailed balance. “At once” marks a constant over kT/h, about 10¹³ s⁻¹, where this theory fails and no spread is given. A reaction's rate is how fast an unreacted site is converted for good, if that were its only reaction. A product can fall back until its by-product leaves, or until a further step uses it up, which is assumed to take a second. Only the time that a site spends unreacted is counted, so a rate can exceed that step's. A layer's group that leaves as a molecule counts as lost only once it's in the gas. An H atom that splits off an arriving molecule on a metal is assumed not to return. The rate includes the wait for a molecule, so it can't exceed the collisions, and methods that all reach that limit may still differ on the barrier. Tunnelling, other conformers and a weakly bound molecule's free gliding are left out, so the spread isn't the whole error. These are single steps on an ideal face, and not rates of growth.", "celsius": [150, 250, 350], "pressures_Pa": {"precursor": 10, "inhibitor": 100, "co-reactant": 100}}, "surfaces": {"TiN(100)": {"is": "bare TiN(100)", "work_function_eV": {"r²SCAN+rVV10": 2.79}}, "SiO₂": {"is": "amorphous SiO₂ with 4.1 OH per nm²", "note": "This is one patch of 1.5 nm² of one glass, whose sites differ from each other and from other patches'. It has strained small rings, and hollows about 5 Å deep.", "slab's_band_edges_from_the_vacuum_eV": {"r²SCAN+rVV10": {"highest_filled": -8.15, "lowest_empty": -1.93}, "HSE06-D3(BJ)": {"highest_filled": -9.09, "lowest_empty": -1.75}}}}, "precursor_on_the_clean_surfaces": {"SiO₂": {"cell": "1.45 nm², 101 atoms before the gas, 1×1 k-points and 540 eV", "whole_molecule": {"shortest_distances_Å": {"its Mo to the face's H": 2.83}, "bader_charge_of_the_bound_molecule_e": 0.12, "binding_energy_eV": {"r²SCAN+rVV10": -1.25, "rev-vdW-DF2": -1.07, "optB88-vdW": -1.46, "HSE06-D3(BJ)": -1.32, "ωB97M-V": -1.36, "spread": "0.39 eV (31%)"}, "vibrations": "calculated", "desorption": {"log10_prefactor_per_second_at_250_C": 18.4, "log10_rate_constant_per_second": {"r²SCAN+rVV10": [5.3, 7.8, 9.5], "rev-vdW-DF2": [7.4, 9.5, 10.9], "optB88-vdW": [2.8, 5.8, 7.8], "HSE06-D3(BJ)": [4.4, 7.1, 8.9], "ωB97M-V": [4.0, 6.8, 8.6], "spread": [4.6, 3.7, 3.1]}}}, "fastest_reaction_by_r²SCAN+rVV10_at_250_C": {"equation": "O–H* + Mo(PhEt)₂ → O–Mo(PhEt)(PhEt·H)*", "doubts": ["Its top is the highest structure on the lowest way through all that DFT's search calculated, and may be no true saddle.", "Some of these results are doubtful; see the notes after them."], "sort": "addition of the face's O–H to its PhEt ligand and its Mo", "lengths_at_its_top_Å": {"O–H, parting": 2.18, "H–C, forming": 1.13, "Mo–O, forming": 3.33}, "bader_charge_of_the_gas's_atoms_at_its_end_e": 0.81, "barrier_eV": {"r²SCAN+rVV10": 1.15, "rev-vdW-DF2": 1.02, "optB88-vdW": 0.96, "HSE06-D3(BJ)": 1.23, "spread": "0.27 eV (23%)"}, "top_eV": {"r²SCAN+rVV10": -0.1, "rev-vdW-DF2": -0.05, "optB88-vdW": -0.5, "HSE06-D3(BJ)": -0.09, "spread": "0.45 eV (450%)"}, "vibrations": "calculated", "log10_prefactor_per_second_at_250_C": 12.7, "notes_on_the_results": {"doubts": ["An approximate top stands in for its transition state, so its rate is rough. By r²SCAN+rVV10 at 250 °C its product mostly falls back, so its rate rests on the assumed further step, and would be higher if that is quicker.", "Its reaction energy is that of a lower form of the product, to which no way was calculated."]}}, "log10_rate_of_the_fastest_reaction_per_site_per_second": {"r²SCAN+rVV10": [-3.3, -5.6, -7.2], "rev-vdW-DF2": [-4.7, -6.8, -8.2], "optB88-vdW": [-0.4, -2.2, -4.4], "HSE06-D3(BJ)": [-4.4, -6.4, -7.9], "spread": [4.3, 4.6, 3.8]}, "other_reactions": [{"equation": "Mo(PhEt)₂ → Mo(PhEt)* + PhEt", "doubts": ["Some of these results are doubtful; see the notes after them."], "r²SCAN+rVV10": {"reaction_energy_with_the_by_product_in_the_gas_eV": 1.58}, "notes_on_the_results": {"doubts": ["Its top is a constrained structure, and no saddle."]}}]}}, "inhibitor_on_the_clean_surfaces": {"TiN(100)": {"cell": "1.16 nm², 104 atoms before the gas, 3×3 k-points and 510 eV", "whole_molecule": {"shortest_distances_Å": {"its C to the face's Ti": 2.04}, "its_most_stretched_bond": "C–C, by 9%", "bader_charge_of_the_bound_molecule_e": -0.81, "binding_energy_eV": {"r²SCAN+rVV10": -1.14, "rev-vdW-DF2": -0.75, "optB88-vdW": -0.95, "spread": "0.39 eV (34%)"}, "vibrations": "calculated", "desorption": {"log10_prefactor_per_second_at_250_C": 17.9, "log10_rate_constant_per_second": {"r²SCAN+rVV10": [4.8, 7.4, 9.0], "rev-vdW-DF2": [9.4, 11.1, 12.2], "optB88-vdW": [7.0, 9.1, 10.5], "spread": [4.6, 3.7, 3.2]}}}, "fastest_reaction_by_r²SCAN+rVV10_at_250_C": {"equation": "hexyne → C₆H₉* + H*, by C–H scission, on the face's metal atoms", "doubts": ["Some of these results are doubtful; see the notes after them."], "sort": "scission of one of its C–H bonds on the face's metal atoms", "lengths_at_its_top_Å": {"C–H, parting": 1.64}, "bader_charge_of_the_gas's_atoms_at_its_end_e": -1.1, "barrier_eV": {"r²SCAN+rVV10": 1.34, "rev-vdW-DF2": 1.21, "optB88-vdW": 1.23, "spread": "0.13 eV (10%)"}, "top_eV": {"rev-vdW-DF2": 0.46, "optB88-vdW": 0.28}, "reaction_energy_eV": {"r²SCAN+rVV10": -0.83, "rev-vdW-DF2": -0.46, "optB88-vdW": -0.69, "spread": "0.37 eV (45%)"}, "vibrations": "calculated", "log10_prefactor_per_second_at_250_C": 13.6, "notes_on_the_results": {"doubts": ["By r²SCAN+rVV10 at 250 °C its H could return within a second, so its rate holds only if that H is carried off.", "Its reaction energy is that of a lower form of the product, to which no way was calculated."]}}, "log10_rate_of_the_fastest_reaction_per_site_per_second": {"r²SCAN+rVV10": [-0.8, 0.0, 0.2], "rev-vdW-DF2": [-3.1, -2.4, -1.8], "optB88-vdW": [-1.0, -0.6, -0.4], "spread": [2.3, 2.4, 2.0]}, "other_reactions": [{"equation": "hexyne → C₆H₁₀*, with new covalent bonds", "r²SCAN+rVV10": {"reaction_energy_eV": -0.85}, "notes_on_the_results": {"doubts": ["At 250 °C its product mostly falls back."]}}, {"equation": "hexyne → C₆H₉* + H*, by C–H scission, with the H going to the face's N", "r²SCAN+rVV10": {"top_eV": 0.12, "reaction_energy_eV": -0.33}, "notes_on_the_results": {"doubts": ["At 250 °C its product mostly falls back."]}}]}}, "inhibitor_layers": {"TiN(100)": {"form": "a layer of C₆H₉ from hexyne, held by C–Ti bonds (hexyne → C₆H₉* + ½ H₂)", "doubts": ["Some of these results are doubtful; see the notes after them."], "molecules_in_the_cell": 5, "molecules_per_nm2": 2.8, "height_Å": 5.1, "bonds_to_the_face": {"C–Ti": {"for_each_molecule": 2.0, "mean_Å": 2.38}}, "share_of_the_face_hidden_from_above": 0.89, "widest_opening_from_above_Å": 1.5, "widest_opening_with_one_missing_Å": 4.6, "energy_of_adding_the_first_eV": {"r²SCAN+rVV10": -0.92, "rev-vdW-DF2": -0.7, "optB88-vdW": -0.86, "spread": "0.22 eV (24%)"}, "notes_on_the_results": {"doubts": ["The program warned of the cell with 1 molecule (density in vacuum).", "The program warned of the cell with 2 molecules (density in vacuum).", "The program warned of the cell with 3 molecules (density in vacuum).", "The program warned of the cell with 4 molecules (density in vacuum).", "The program warned of the cell with 5 molecules (density in vacuum).", "The program warned of the cell with 6 molecules (density in vacuum).", "The program warned of the layer with a hole (density in vacuum)."]}}, "SiO₂": {"form": "a layer of C₆H₁₁ from hexyne, held by C–O bonds, in place of some of the face's H (hexyne + H* → C₆H₁₁*)", "doubts": ["Some of these results are doubtful; see the notes after them."], "molecules_in_the_cell": 5, "molecules_per_nm2": 3.4, "height_Å": 4.4, "bonds_to_the_face": {"C–O": {"for_each_molecule": 1.0, "mean_Å": 1.39}}, "share_of_the_face_hidden_from_above": 0.94, "widest_opening_from_above_Å": 1.2, "widest_opening_with_one_missing_Å": 4.1, "face's_protons_left_in_the_cell": {"O–H": 1}, "energy_of_adding_the_first_eV": {"r²SCAN+rVV10": -1.68, "rev-vdW-DF2": -1.61, "optB88-vdW": -1.79, "HSE06-D3(BJ)": -1.78, "ωB97M-V": -1.64, "spread": "0.18 eV (11%)"}, "notes_on_the_results": {"doubts": ["By r²SCAN+rVV10 this form wouldn't be taken up in 100 s at 100 Pa and then stay for a second, between 100 and 300 °C, so the layer may not form.", "The layer with a hole lies 0.3 eV above the best packing of as many molecules, and one of its face's atoms is 1.6 Å from its place on the clean face. So the hole may be more reactive than a site that was never filled."]}}}, "precursor_on_a_full_layer": {"TiN(100)": {"cell": "1.78 nm², with 235 atoms in the slab and its layer, 2×2 k-points and a cutoff of 510 eV", "whole_molecule": {"shortest_distances_Å": {"its H to an inhibitor's C": 2.62}, "height_of_its_Mo_above_the_undisturbed_layer's_highest_heavy_atom_Å": 2.4, "bader_charge_of_the_bound_molecule_e": 0.09, "binding_energy_eV": {"r²SCAN+rVV10": -0.79, "rev-vdW-DF2": -0.72, "optB88-vdW": -1.03, "spread": "0.31 eV (39%)"}, "vibrations": "estimated", "desorption": {"log10_prefactor_per_second_at_250_C": 18.4, "log10_rate_constant_per_second": {"r²SCAN+rVV10": [10.4, 11.9, 13.0], "rev-vdW-DF2": [11.2, 12.6, "at once"], "optB88-vdW": [7.5, 9.6, 11.0], "spread": [3.7, 3.0, null]}}}, "reactions": "No attack on the inhibitor was searched, since none of the usual sorts suits it and this precursor. The clean face's reaction Mo(PhEt)₂ → C₁₆H₁₉Mo* + H*, by C–H scission, with the H going to the face's N wasn't searched here. The products of scission of one of its C–H bonds on the face's metal atoms didn't keep their bonds as DFT relaxed them. The products of scission of its Mo–PhEt bond didn't keep their bonds as DFT relaxed them."}, "SiO₂": "It wasn't calculated, since this layer isn't shown to stay at any of these temperatures, by any of the methods."}, "precursor_on_a_layer_with_one_molecule_missing": {"TiN(100)": {"cell": "1.78 nm², with 220 atoms in the slab and its layer, 2×2 k-points and a cutoff of 510 eV", "not_searched": ["No attack on the inhibitor was searched, since none of the usual sorts suits it and this precursor.", "The clean face's reaction Mo(PhEt)₂ → C₁₆H₁₉Mo* + H*, by C–H scission, with the H going to the face's N wasn't searched here."], "whole_molecule": {"shortest_distances_Å": {"its H to the face's Ti": 2.74}, "height_of_its_Mo_above_the_undisturbed_layer's_highest_heavy_atom_Å": 0.1, "bader_charge_of_the_bound_molecule_e": 0.02, "binding_energy_eV": {"r²SCAN+rVV10": -1.05, "rev-vdW-DF2": -0.85, "optB88-vdW": -1.22, "spread": "0.37 eV (35%)"}, "vibrations": "estimated", "desorption": {"log10_prefactor_per_second_at_250_C": 18.4, "log10_rate_constant_per_second": {"r²SCAN+rVV10": [7.3, 9.4, 10.9], "rev-vdW-DF2": [9.7, 11.4, 12.5], "optB88-vdW": [5.3, 7.8, 9.5], "spread": [4.4, 3.6, 3.0]}}}, "fastest_reaction_by_r²SCAN+rVV10_at_250_C": {"equation": "Mo(PhEt)₂ → C₁₆H₁₉Mo* + H*, by C–H scission, on the face's metal atoms", "doubts": ["Some of these results are doubtful; see the notes after them."], "sort": "scission of one of its C–H bonds on the face's metal atoms", "lengths_at_its_top_Å": {"C–H, parting": 1.57}, "barrier_eV": {"r²SCAN+rVV10": 1.45, "rev-vdW-DF2": 1.52, "optB88-vdW": 1.53, "spread": "0.08 eV (6%)"}, "reaction_energy_eV": {"r²SCAN+rVV10": 0.2, "rev-vdW-DF2": 0.58, "optB88-vdW": 0.11, "spread": "0.47 eV (235%)"}, "vibrations": "estimated", "log10_prefactor_per_second_at_250_C": 12.0, "notes_on_the_results": {"doubts": ["By r²SCAN+rVV10 at 250 °C its H could return within a second, so its rate holds only if that H is carried off.", "Its saddle wasn't followed down to the reactants and the products."]}}, "log10_rate_of_the_fastest_reaction_per_site_per_second": {"r²SCAN+rVV10": [-6.6, -5.9, -5.4], "rev-vdW-DF2": [-9.9, -8.6, -7.6], "optB88-vdW": [-5.6, -5.1, -4.7], "spread": [4.3, 3.5, 2.9]}}, "SiO₂": "It wasn't calculated, since this layer isn't shown to stay at any of these temperatures, by any of the methods."}, "run_times": {"about": "Measured hours of all the calculations that this pair draws on, most of which other records share. A card is a GPU.", "programs": ["dft", "dft", "PET-MAD-S 1.6.0", "dft-python", "simple-dftd3 1.7"], "r²SCAN+rVV10": {"core_hours": 2052.84, "card_hours": 0.91}, "rev-vdW-DF2": {"core_hours": 142.04}, "optB88-vdW": {"core_hours": 136.03}, "HSE06-D3(BJ)": {"core_hours": 0.28, "card_hours": 0.17}, "ωB97M-V": {"core_hours": 0.98, "card_hours": 0.28}, "searches, and other runs": {"core_hours": 655.35, "card_hours": 0.25}}}